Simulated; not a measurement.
{"formula": "Al2B24C", "space_group": "Pnn2", "property": "vacancy", "of": {"defect": "C vacancy", "charge": 0}, "method": {"name": "r²SCAN supercell, relaxed in a fixed cell", "program": "dft", "known_error": "In 25 pure metals the vacancy's energy was 0.3 eV from the measured one on average and up to 1.1 eV off; no alloy or metallic compound was checked, and of magnetic compounds only two oxides, whose O vacancies were 0.3 and 0.9 eV too high."}, "values": {"formation_energy_with_its_atom_put_in_its_element_eV": null, "element_as": null, "change_of_net_moment_muB": null}, "structure": {"cell": {"a": 8.886, "b": 8.892, "c": 5.09}, "sites": [["Al", "2a", 0, 0, 0], ["Al", "2b", 0, 0.5, 0.3148], ["B", "4c", 0.0813, 0.2381, 0.9747], ["B", "4c", 0.0818, 0.3286, 0.6552], ["B", "4c", 0.0872, 0.779, 0.1459], ["B", "4c", 0.0927, 0.6942, 0.4731], ["B", "4c", 0.12, 0.1326, 0.6813], ["B", "4c", 0.1252, 0.887, 0.4396], ["B", "4c", 0.1749, 0.4233, 0.9601], ["B", "4c", 0.1886, 0.5981, 0.1436], ["B", "4c", 0.2287, 0.0953, 0.9736], ["B", "4c", 0.2312, 0.9263, 0.1452], ["B", "4c", 0.2416, 0.2553, 0.4727], ["B", "4c", 0.249, 0.7659, 0.6455], ["C", "2a", 0, 0, 0.5724]], "relaxed_in": "r²SCAN", "starting_structure": "a guess, made by putting other elements into another crystal's structure, and relaxing or resizing it with learned potentials"}, "ground_state": {"method": "r²SCAN", "program": "dft", "energy_above_hull_meV_per_atom": 57, "magnetic_order": "none"}, "notes_on_the_results": {"notes": ["Its energy isn't settled. The crystal itself has a lower form, into which the defect lets it relax. With the atom put back, the supercell of 108 atoms relaxes to 3 meV per atom under the crystal, or 0.29 eV in all. There Al has moved furthest, by 0.88 Å, and to within 0.1 Å the space group is P1. In a metal, so small a gain may come from the sampling of k-points. In a supercell of 108 atoms that repeats every 10.2 Å, the calculation gave −4.61 eV for the vacancy, against graphite (space group P6_3/mmc). The vacancy is set against the supercell relaxed without it, which lies 0.29 eV under the undistorted crystal. A lone vacancy's energy in this crystal may be very different, so nothing here counts as a value. A learned potential (PET-OMat) gave DFT its first guess.", "The remaining notes are on the crystal's structure and ground state.", "The crystal's relaxation began in space group Pc with 54 atoms in the primitive cell, and ended within 0.03 Å of the higher symmetry of space group Pnn2.", "The ground state's Fermi level lies about 0.7 eV above a gap of about 2.3 eV, with 4 electrons between them for every 54 atoms."]}, "run_times": {"this_property": ["The learned potential PET-OMat, relaxations of a supercell with a vacancy (107 atoms, 1 defect position): 85 s on 16 vCPUs (Intel Xeon).", "r²SCAN relaxation in a fixed cell, 3 runs (3×3×3 k-mesh): from 1.7 min (107 atoms, 12 steps) to 2.3 min (107 atoms, 13 steps) on 16 vCPUs (Intel Xeon), summing to 6.2 min.", "r²SCAN single point, 5 runs: from 18 s (54 atoms, 54 k-points) to 5.8 min (108 atoms, 192 k-points) on 16 vCPUs (Intel Xeon), summing to 14 min.", "Together these used 5.9 vCPU-hours.", "Its runs, timed or not, include those on the perfect crystal, but not any shared ones behind its element's energy."]}}